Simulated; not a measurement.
{"formula": "K(NH3)2S", "space_group": "C2/c", "property": "electric field gradients and quadrupole couplings", "method": {"name": "r²SCAN+rVV10", "program": "dft", "known_error": "In our tests on 74 crystals, 83 quadrupole couplings of various elements lay typically 10% from the measured ones, and within 25% four times in five, though small ones can be far off."}, "notes": ["The gradients are for atoms at rest. Vzz is the tensor's principal value of largest size. A coupling is the size of eQVzz/h, for the isotope's tabulated quadrupole moment Q (Stone, IAEA, INDC(NDS)-0833, 2021). A site's number counts its element's sites in the structure's order.", "Our tests had no ²H, and no ¹⁴N in a molecule. Where water or a CH₃, NH₃ or NH₄ group turns, a measured coupling is an average, and can be far smaller."], "caution": "The crystal's structure or ground state is in some doubt; see the notes after the results.", "values": {"sites": {"K": {"Vzz_1e21_V_per_m2": -1.71, "asymmetry": 0.79, "isotope": "39K", "quadrupole_coupling_size_MHz": 2.5, "highest_NQR_line_MHz": 1.37}, "N": {"Vzz_1e21_V_per_m2": -7.32, "asymmetry": 0.13, "Vzz_axis": "at 68° to the line to its nearest atom, an H", "isotope": "14N", "quadrupole_coupling_size_MHz": 3.62, "highest_NQR_line_MHz": 2.83}, "H1": {"Vzz_1e21_V_per_m2": 3.63, "asymmetry": 0.11, "isotope": "2H", "quadrupole_coupling_size_MHz": 0.251, "highest_NQR_line_MHz": 0.195}, "H2": {"Vzz_1e21_V_per_m2": 3.16, "asymmetry": 0.11, "isotope": "2H", "quadrupole_coupling_size_MHz": 0.218, "highest_NQR_line_MHz": 0.17}, "H3": {"Vzz_1e21_V_per_m2": 3.69, "asymmetry": 0.11, "isotope": "2H", "quadrupole_coupling_size_MHz": 0.255, "highest_NQR_line_MHz": 0.198}, "S": {"Vzz_1e21_V_per_m2": 26.0, "asymmetry": 0.24, "isotope": "33S", "quadrupole_coupling_size_MHz": 43.7, "highest_NQR_line_MHz": 22.1}}}, "structure": {"cell": {"a": 6.12, "b": 18.551, "c": 4.947, "beta": 126.36}, "sites": [["K", "4e", 0, 0.0798, 0.25], ["N", "8f", 0.2124, 0.3215, 0.1791], ["H", "8f", 0.0565, 0.2862, 0.0908], ["H", "8f", 0.123, 0.3706, 0.0761], ["H", "8f", 0.2028, 0.1916, 0.9392], ["S", "4e", 0, 0.5153, 0.25]], "relaxed_in": "r²SCAN+rVV10", "starting_structure": "a calculated one from the Alexandria database"}, "ground_state": {"method": "r²SCAN+rVV10", "program": "dft", "energy_above_hull_meV_per_atom": 53, "magnetic_order": "none"}, "notes_on_the_results": {"notes": ["Among the atoms of N, Vzz lies along 2 different directions.", "By Löwdin's projections, N's p orbital along the axis of Vzz holds 1.78 electrons, and the two across it 1.31 each on average. These counts move charge from anions to cations, so they compare only between sites with like neighbours, and to about 0.03 electron. In our tests such counts followed large changes of a gradient, but not always those of about 10%.", "At K, H1, H2, H3 and S, a coarser mesh of k-points may change the gradient by up to a quarter, or by 0.04 × 10²¹ V/m² where it is small.", "The remaining notes are on the crystal's structure and ground state.", "The ground state's bands, in r²SCAN+rVV10, touch or overlap only slightly, and that functional can close a real gap."]}, "run_times": {"this_property": ["r²SCAN+rVV10 single point with electric field gradients, 2 runs (20 atoms): 11 s (400 k-points) and 23 s (864 k-points) on 16 vCPUs (Intel Xeon).", "r²SCAN+rVV10 single point (20 atoms, 400 k-points): 17 s on 16 vCPUs (Intel Xeon).", "Together these used 14 vCPU-minutes."]}}